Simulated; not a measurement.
{"formula": "MgRuO4", "space_group": "Pnc2", "property": "surface energy and work function", "of": {"face": "(0 0 1)", "terminations": ["2 O, with Mg at 0.25 Å beneath it as cut", "2 O, with Ru at 0.15 Å beneath it as cut"]}, "method": {"name": "r²SCAN on a slab", "program": "dft", "known_error": "In our r²SCAN tests on four faces of Fe and Ni, work functions were 0.25 to 1.0 eV too low, and Fe's mean surface energy matched measurement; other magnets' are untested."}, "notes": ["The slab was started in the crystal's magnetic order, and no other was tried at the face.", "The surface stress is rough: in our test on one face of a metal, it went from 0.8 to 1.9 N/m with the mesh and the thickness.", "The moments are sizes, for each element's outermost atoms, however deep those lie. Each is within a sphere whose radius is about 0.4 of its atom's shortest bond, so a change in that bond at the face changes the value by that alone.", "The cut breaks 8.8 Mg–O (2.08 Å) and 8.8 Ru–O (2.00 Å) bonds per nm², for the two new faces together.", "The slab's two sides differ, so its energy and stress are their means, and any pair of numbers is in the order of the terminations.", "The slab is bare and stoichiometric. A learned potential (PET-OMat) chose its cut and starting positions, from which r²SCAN relaxed it, with its middle held. A reconstruction may have been missed, and no other thickness was tried.", "The remaining notes are on the crystal's structure and ground state.", "Without a U, r²SCAN can turn an insulating oxide or halide with moments into a metal.", "r²SCAN can give a metal moments that are too large, or that the real one lacks, and can choose the wrong order."], "caution": "The crystal's structure or ground state is in some doubt; see the notes after the results.", "values": {"mean_surface_energy_J_per_m2": 0.98, "work_function_eV": [5.17, 5.73], "mean_tensile_surface_stress_averaged_over_directions_N_per_m": -0.4, "outer_atoms_move_out_from_slab_middle_A": [{"O": -0.09}, {"O": 0.39}], "moment_within_spheres_of_topmost_atoms_μB": [{"Ru": 0.6}, {"Ru": 0.08}], "their_moment_within_spheres_in_the_crystal_μB": [{"Ru": 0.84}, {"Ru": 0.84}]}, "structure": {"cell": {"a": 5.055, "b": 4.494, "c": 5.57}, "sites": [["Mg", "2a", 0, 0, 0], ["Ru", "2b", 0.5, 0, 0.3114], ["O", "4c", 0.1896, 0.2097, 0.2848], ["O", "4c", 0.3478, 0.744, 0.5444]], "relaxed_in": "r²SCAN", "starting_structure": "a calculated one from the Alexandria database", "slab": {"atoms": 24, "thickness_A": 11.1, "surface_cell": {"a": 4.49, "b": 5.05, "gamma": 90.0}}}, "ground_state": {"method": "r²SCAN", "program": "dft", "energy_above_hull_meV_per_atom": 76, "magnetic_order": "antiferromagnetic"}, "notes_on_the_results": {"notes": ["The remaining notes are on the crystal's structure and ground state.", "The ground state leaves out spin–orbit coupling, which is strong on Ru, and can change or remove the moments, and with them the order and any gap."]}, "run_times": {"this_property": ["The learned potential PET-OMat, first guess at the structure, which DFT may not use (12 atoms): 11 s on 4 vCPUs (Intel Xeon).", "The learned potential PET-OMat, screening and relaxations of candidate slabs, 3 runs (at most 96 atoms): from 80 s (1 face) to 8.8 min (13 faces) on 16 vCPUs (AMD EPYC), summing to 12 min.", "r²SCAN relaxation in a fixed cell, 3 runs (spin-polarised, cell with vacuum): from 2.2 min (24 atoms, 72 k-points, 6 steps) to 4.0 min (36 atoms, 63 k-points, 7 steps) on 16 vCPUs (Intel Xeon), summing to 9.2 min.", "r²SCAN single point, 6 runs (spin-polarised): from 1.7 min (12 atoms, 1,690 k-points) to 6.3 min (36 atoms, 130 k-points, cell with vacuum) on 16 vCPUs (Intel Xeon), summing to 19 min.", "r²SCAN single point with band energies (36 atoms, 88 k-points, bands at 29 k-points, spin-polarised, cell with vacuum): 4.7 min on 16 vCPUs (Intel Xeon).", "Together these used 12 vCPU-hours.", "These runs were for 3 cuts of its faces together."]}}